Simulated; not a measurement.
{"formula": "NaFeO2", "space_group": "Pna2_1", "property": "relaxed structure and ground state", "method": {"name": "PBE", "program": "VASP 6.6.1", "in_general": "The crystal is relaxed with density functional theory in VASP, a plane-wave PAW code, using PBE, a GGA functional, with spin. DFT starts from a learned potential's guess (PET-MAD or PET-OMat) where that lies near the starting structure, and from the starting structure too where the guess goes far. A few collinear magnetic orders are tried wherever a moment survives, and the relaxation keeps the starting symmetry unless such an order lowers it. All this is at 0 K, for perfectly ordered crystals, without zero-point energy, spin–orbit coupling, a Hubbard U or long-range dispersion forces. VASP gives the energies, forces and stresses, and our own optimiser moves the atoms and the cell, with the stress corrected for the finite cutoff."}, "structure": {"cell": {"a": 5.728, "b": 7.074, "c": 5.458}, "sites": [["Na", "4a", 0.0815, 0.1224, 0], ["Fe", "4a", 0.0679, 0.6273, 0.0113], ["O", "4a", 0.042, 0.5856, 0.347], ["O", "4a", 0.1176, 0.1634, 0.4313]], "relaxed_in": "PBE", "starting_structure": "a measured one from the Crystallography Open Database", "before_relaxation": {"space_group": "Pna2_1", "cell": {"a": 5.672, "b": 7.136, "c": 5.377}, "sites": [["Na", "4a", 0.084, 0.151, 0], ["Fe", "4a", 0.062, 0.63, 0.011], ["O", "4a", 0.043, 0.584, 0.35], ["O", "4a", 0.12, 0.153, 0.438]]}}, "values": {"volume_Å3_per_atom": 13.82, "density_g_per_cm3": 3.33, "formation_energy_eV_per_atom": -1.525, "band_gap_eV": 1.59, "least_direct_gap_eV": 1.61, "magnetic_order": "antiferromagnetic", "net_spin_moment_μB_per_formula_unit": 0.0, "largest_atomic_spin_moment_μB": 3.23}, "measured": ["Measured at an unlisted temperature: a = 5.672 Å, b = 7.136 Å and c = 5.377 Å (Bertaut et al., Journal de physique, 1964; COD 1008191). The relaxed volume is 1.6% larger. In the measured cell, the relaxed fractional coordinates put every atom within 0.21 Å of its measured place."], "notes_on_the_results": {"notes": ["Relaxed NaFeO₂: space group Pna2_1, 16 atoms in the primitive cell, 13.82 Å³ per atom, 3.33 g/cm³", "Neighbours: Na has 5 O (4 at 2.33 to 2.38 and 1 at 3.12 Å) [1 more O at 3.57 Å]. Fe has 4 O (2 at 1.86 and 2 at 1.87 Å) [FeO₄ tetrahedron]. O1 has 2 Fe at 1.86 Å (129° apart) and 2 Na at 2.33 and 2.34 Å. O2 has 2 Fe at 1.87 Å (127° apart) and 3 Na (1 at 2.35, 1 at 2.38 and 1 at 3.12 Å). The shortest Na–Fe distance is 3.30 Å, Fe–Fe 3.35 Å and Na–Na 3.36 Å.", "DFT ends in this structure both from the starting structure and from a learned potential's guess.", "Formation energy: −1.525 eV per atom, from bcc Na (space group Im-3m), ferromagnetic bcc Fe (space group Im-3m) and O₂ molecules.", "Magnetism: antiferromagnetic, with no net moment. Spins are opposed in all of the Fe–Fe pairs at 3.36 Å. The spins form alternating (010) layers, 1.8 Å apart. The moments within atomic spheres, whose radii are about 0.4 of each atom's shortest bond and so grow with it, are Fe ±3.23 μB.", "This is the lowest state found from 14 collinear starts. On the structure relaxed from parallel spins, rougher runs with fewer k-points give the states these energies in meV per Fe, by the share of Fe–Fe pairs that are opposed: this order (all at 3.37 Å, all at 3.40 Å and all at 6.16 Å), −548; all at 3.37 Å, half at 3.40 Å and half at 6.16 Å, −430; half at 3.37 Å, all at 3.40 Å and none at 6.16 Å, −426; half at 3.37 Å, all at 3.40 Å and all at 6.16 Å, −426; parallel, 0. With each relaxed and with the full k-points, this state lies 604 meV per Fe below parallel spins. The list leaves out further states, from −304 up.", "Band gap (PBE): 1.59 eV, indirect, from the zone-boundary point k = (0, 0.5, 0.5) to the zone-boundary point k = (0.5, 0.5, 0.5). The least direct gap is 1.61 eV, at the zone-boundary point k = (0.5, 0.5, 0.5). Here k is in the reciprocal axes of the conventional cell."]}, "run_times": {"this_calculation": ["VASP, PBE single point, 25 runs: from 29 s (16 atoms, 36 k-points, light settings) to 6.2 min (32 atoms, 3×3×3 k-mesh, spin-polarised, light settings) on 32 vCPUs, summing to 53 min.", "The learned potential PET-OMat, finite-difference Hessian to precondition DFT's relaxation, 3 runs (16 atoms): 10 to 11 s each on 4 vCPUs (AMD EPYC), summing to 32 s.", "VASP, PBE relaxation, 3 runs (16 atoms, spin-polarised): from 3.4 min (24 k-points, 4 steps) to 6.6 min (36 k-points, 7 steps) on 32 vCPUs, summing to 14 min.", "VASP, PBE single point with band energies (16 atoms, 96 k-points, bands at 142 k-points, spin-polarised): 7.1 min on 32 vCPUs (Intel Xeon).", "Together these used 40 vCPU-hours."]}}